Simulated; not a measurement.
{"series": "On α-cristobalite SiO₂(101) with 4.9 F per nm², a reagent hands one Cl to one Si atom, and leaves with one of the surface's halogen atoms", "what_changes": "the reagent", "about": "These values are gathered from the members' own records, and the series may have further members that aren't given here. A pair of members is compared in the methods that have both. The methods disagree on it if two put it in opposite orders, each by more than any stated margin, and it's otherwise too close to tell if one is within that margin. Signs are counted likewise. A percentage is null where the mean size is within the margin. Agreement between methods doesn't show that they're right.", "quantities": [{"quantity": "the barrier from the lowest earlier minimum on the surface to the saddle, in eV", "methods_and_checks": [{"for": ["AlCl(CH₃)₂", "HfCl₄", "WCl₆", "ZrCl₄"], "about": "A model of a step in thermal atomic layer etching. Materials and reagents are varied systematically, so this pair needn't be a known or workable etch. A star marks what is bound to the surface. Each gas is the one written molecule, though some would condense or form dimers, as those of Al and Ga do strongly. Plane-wave PAW DFT on slabs in the DFT code, with no zero-point terms. A learned potential proposed the structures, r²SCAN+rVV10 converged them, and any other method is a single point on those. This sort missed our check against the temperatures at which chlorosilanes begin to exchange Cl for F on fluoride powders, which tests only an order. Over 14 cases, the path's highest point over the free reagent in r²SCAN+rVV10 put 16 of 22 like pairs (73%) in the measured order, where the mark was 75% and chance gives 50%. No other reagent or sort of surface was tested. Si(CH₃)₄, which doesn't react, lay above SiCl₄ on 5 of the 5 fluorides that have both values, where the mark was 5 of 6. No single step's measured barrier was found. RPBE has no dispersion term, so can put a state that dispersion binds, as it does a large adsorbed molecule, far too high. The methods' agreement is therefore also counted without it. A search with twice the effort and another seed led DFT to a highest saddle or a product over 0.1 eV lower in 8 of 28 repeated cases (by up to 1.19 eV), and to another sort of outcome in 3. On bare oxides alone, it found a lower one in 4 of 7. "}, {"for": ["AlCl₂(CH₃)", "AlCl₃", "BCl₃", "BF₂Cl", "CCl₄", "GaCl₃", "GeCl₄", "HCl", "NbCl₅", "PCl₃", "SOCl₂", "SiCl(CH₃)₃", "SiCl₂(CH₃)₂", "SiCl₃(CH₃)", "SiCl₄", "SiF₂Cl₂", "SiHCl(CH₃)₂", "SnCl₂", "SnCl₄"], "about": "A model of a step in thermal atomic layer etching. Materials and reagents are varied systematically, so this pair needn't be a known or workable etch. A star marks what is bound to the surface. Each gas is the one written molecule, though some would condense or form dimers, as those of Al and Ga do strongly. Plane-wave PAW DFT on slabs in the DFT code, with no zero-point terms. A learned potential proposed the structures, r²SCAN+rVV10 converged them, and any other method is a single point on those. This sort missed our check against the temperatures at which chlorosilanes begin to exchange Cl for F on fluoride powders, which tests only an order. Over 14 cases, the path's highest point over the free reagent in r²SCAN+rVV10 put 16 of 22 like pairs (73%) in the measured order, where the mark was 75% and chance gives 50%. No other reagent or sort of surface was tested. Si(CH₃)₄, which doesn't react, lay above SiCl₄ on 5 of the 5 fluorides that have both values, where the mark was 5 of 6. No single step's measured barrier was found. RPBE has no dispersion term, so can put a state that dispersion binds, as it does a large adsorbed molecule, far too high. The methods' agreement is therefore also counted without it. A value “on a cluster” is a hybrid's on the slab, corrected to the named method on a cluster that is cut from it, and so isn't independent of that hybrid's. A search with twice the effort and another seed led DFT to a highest saddle or a product over 0.1 eV lower in 8 of 28 repeated cases (by up to 1.19 eV), and to another sort of outcome in 3. On bare oxides alone, it found a lower one in 4 of 7. "}], "members": [{"member": "AlCl(CH₃)₂", "note": "F* + AlCl(CH₃)₂ → Cl* + AlF(CH₃)₂. Al goes to a terminal F of the same Si atom. The Al–F bond is already made at the path's start, and its forming may have a barrier. In r²SCAN+rVV10 this path's own products lie 0.2 eV above the saddle. Only a part of the step has a saddle."}, {"member": "AlCl₂(CH₃)", "note": "F* + AlCl₂(CH₃) → Cl* + AlFCl(CH₃). Al goes to a terminal F of the same Si atom. The Al–F bond is already made at the path's start, and its forming may have a barrier. In r²SCAN+rVV10 this path's own products lie 0.1 eV above the saddle.", "r²SCAN+rVV10": 0.86, "CCSD(T) on a cluster": 0.98, "HSE06-D3(BJ)": 0.89, "rev-vdW-DF2": 0.82, "RPBE": 1.0, "ωB97M-V": 0.89}, {"member": "AlCl₃", "note": "F* + AlCl₃ → Cl* + AlFCl₂. Al goes to a terminal F of the same Si atom. The Al–F bond is already made at the path's start, and its forming may have a barrier. In r²SCAN+rVV10 this path's own products lie 0.1 eV above the saddle.", "r²SCAN+rVV10": 0.89, "CCSD(T) on a cluster": 1.0, "HSE06-D3(BJ)": 0.89, "rev-vdW-DF2": 0.82, "RPBE": 0.92, "ωB97M-V": 0.91}, {"member": "BCl₃", "note": "F* + BCl₃ → Cl* + BFCl₂. B goes to a terminal F of the same Si atom.", "r²SCAN+rVV10": 1.44, "CCSD(T) on a cluster": 1.59, "HSE06-D3(BJ)": 1.44, "rev-vdW-DF2": 1.38, "RPBE": 1.54, "ωB97M-V": 1.43}, {"member": "BF₂Cl", "note": "F* + BF₂Cl → Cl* + BF₃. B goes to a terminal F of the same Si atom.", "r²SCAN+rVV10": 1.28, "CCSD(T) on a cluster": 1.47, "HSE06-D3(BJ)": 1.29, "rev-vdW-DF2": 1.24, "RPBE": 1.41, "ωB97M-V": 1.31}, {"member": "CCl₄", "note": "F* + CCl₄ → Cl* + CFCl₃. C goes to a terminal F of the same Si atom. On its way CCl₃ is held as a cation, with a Bader charge of +0.5. Its path's highest saddle is another motion's."}, {"member": "GaCl₃", "note": "F* + GaCl₃ → Cl* + GaFCl₂. Ga goes to a terminal F of the same Si atom. The Ga–F bond is already made at the path's start, and its forming may have a barrier. In r²SCAN+rVV10 this path's own products lie 0.2 eV above the saddle.", "r²SCAN+rVV10": 1.23, "CCSD(T) on a cluster": 1.35, "HSE06-D3(BJ)": 1.26, "rev-vdW-DF2": 1.2, "RPBE": 1.32, "ωB97M-V": 1.27}, {"member": "GeCl₄", "note": "F* + GeCl₄ → Cl* + GeFCl₃. Ge goes to a terminal F of the same Si atom.", "r²SCAN+rVV10": 2.06, "CCSD(T) on a cluster": 2.36, "HSE06-D3(BJ)": 2.17, "rev-vdW-DF2": 2.02, "RPBE": 2.45, "ωB97M-V": 2.13}, {"member": "HCl", "note": "F* + HCl → Cl* + HF. H goes to a terminal F of the same Si atom.", "r²SCAN+rVV10": 1.77, "CCSD(T) on a cluster": 2.08, "HSE06-D3(BJ)": 1.83, "rev-vdW-DF2": 1.68, "RPBE": 1.82, "ωB97M-V": 1.9}, {"member": "HfCl₄", "note": "F* + HfCl₄ → Cl* + HfFCl₃. Hf goes to a terminal F of the same Si atom. The Hf–F bond is already made at the path's start, and its forming may have a barrier.", "r²SCAN+rVV10": 0.99, "HSE06-D3(BJ)": 1.05, "rev-vdW-DF2": 1.0, "RPBE": 1.42, "ωB97M-V": 0.98}, {"member": "NbCl₅", "note": "F* + NbCl₅ → Cl* + NbFCl₄. Nb goes to a terminal F of the same Si atom. The Nb–F bond is already made at the path's start, and its forming may have a barrier.", "r²SCAN+rVV10": 1.05, "CCSD(T) on a cluster": 1.14, "HSE06-D3(BJ)": 1.1, "rev-vdW-DF2": 1.04, "RPBE": 1.36, "ωB97M-V": 1.04}, {"member": "PCl₃", "note": "F* + PCl₃ → Cl* + PFCl₂. P goes to a terminal F of the same Si atom.", "r²SCAN+rVV10": 2.18, "CCSD(T) on a cluster": 2.46, "HSE06-D3(BJ)": 2.28, "rev-vdW-DF2": 2.01, "RPBE": 2.23, "ωB97M-V": 2.24}, {"member": "SOCl₂", "note": "F* + SOCl₂ → Cl* + SOFCl. S goes to a terminal F of the same Si atom.", "r²SCAN+rVV10": 2.36, "CCSD(T) on a cluster": 2.58, "HSE06-D3(BJ)": 2.54, "rev-vdW-DF2": 2.24, "RPBE": 2.52, "ωB97M-V": 2.39}, {"member": "SiCl(CH₃)₃", "note": "F* + SiCl(CH₃)₃ → Cl* + SiF(CH₃)₃. Si goes to a terminal F of the same Si atom.", "r²SCAN+rVV10": 1.93, "CCSD(T) on a cluster": 2.11, "HSE06-D3(BJ)": 1.96, "rev-vdW-DF2": 1.83, "RPBE": 2.04, "ωB97M-V": 1.91}, {"member": "SiCl₂(CH₃)₂", "note": "F* + SiCl₂(CH₃)₂ → Cl* + SiFCl(CH₃)₂. Si goes to a terminal F of the same Si atom.", "r²SCAN+rVV10": 1.92, "CCSD(T) on a cluster": 2.1, "HSE06-D3(BJ)": 1.94, "rev-vdW-DF2": 1.83, "RPBE": 2.09, "ωB97M-V": 1.9}, {"member": "SiCl₃(CH₃)", "note": "F* + SiCl₃(CH₃) → Cl* + SiFCl₂(CH₃). Si goes to a terminal F of the same Si atom.", "r²SCAN+rVV10": 2.07, "CCSD(T) on a cluster": 2.25, "HSE06-D3(BJ)": 2.1, "rev-vdW-DF2": 1.97, "RPBE": 2.26, "ωB97M-V": 2.06}, {"member": "SiCl₄", "note": "F* + SiCl₄ → Cl* + SiFCl₃. Si goes to a terminal F of the same Si atom.", "r²SCAN+rVV10": 2.12, "CCSD(T) on a cluster": 2.33, "HSE06-D3(BJ)": 2.14, "rev-vdW-DF2": 2.03, "RPBE": 2.32, "ωB97M-V": 2.14}, {"member": "SiF₂Cl₂", "note": "F* + SiF₂Cl₂ → Cl* + SiF₃Cl. Si goes to a terminal F of the same Si atom.", "r²SCAN+rVV10": 1.97, "CCSD(T) on a cluster": 2.19, "HSE06-D3(BJ)": 2.03, "rev-vdW-DF2": 1.92, "RPBE": 2.23, "ωB97M-V": 2.0}, {"member": "SiHCl(CH₃)₂", "note": "F* + SiHCl(CH₃)₂ → Cl* + SiHF(CH₃)₂. Si goes to a terminal F of the same Si atom.", "r²SCAN+rVV10": 1.9, "CCSD(T) on a cluster": 2.07, "HSE06-D3(BJ)": 1.92, "rev-vdW-DF2": 1.78, "RPBE": 1.93, "ωB97M-V": 1.88}, {"member": "SnCl₂", "note": "F* + SnCl₂ → Cl* + SnFCl. Sn goes to a terminal F of the same Si atom.", "r²SCAN+rVV10": 1.24, "CCSD(T) on a cluster": 1.37, "HSE06-D3(BJ)": 1.28, "rev-vdW-DF2": 1.2, "RPBE": 1.26, "ωB97M-V": 1.25}, {"member": "SnCl₄", "note": "F* + SnCl₄ → Cl* + SnFCl₃. Sn goes to a terminal F of the same Si atom.", "r²SCAN+rVV10": 1.49, "CCSD(T) on a cluster": 1.74, "HSE06-D3(BJ)": 1.63, "rev-vdW-DF2": 1.54, "RPBE": 2.02, "ωB97M-V": 1.57}, {"member": "WCl₆", "note": "F* + WCl₆ → Cl* + WFCl₅. W goes to a terminal F of the same Si atom.", "r²SCAN+rVV10": 1.88, "HSE06-D3(BJ)": 1.94, "rev-vdW-DF2": 1.86, "RPBE": 2.32, "ωB97M-V": 1.72}, {"member": "ZrCl₄", "note": "F* + ZrCl₄ → Cl* + ZrFCl₃. Zr goes to a terminal F of the same Si atom. The Zr–F bond is already made at the path's start, and its forming may have a barrier.", "r²SCAN+rVV10": 0.98, "HSE06-D3(BJ)": 1.04, "rev-vdW-DF2": 0.98, "RPBE": 1.41, "ωB97M-V": 0.96}], "agreement": {"margin": 0.03, "all methods but CCSD(T) on a cluster and RPBE": {"on_each_member's_sign": {"agree": 21, "disagree": 0}, "on_each_pair's_order": {"agree": 191, "disagree": 2, "too_close_to_tell": 17}}, "all methods": {"on_each_member's_sign": {"agree": 21, "disagree": 0}, "on_each_pair's_order": {"agree": 171, "disagree": 20, "too_close_to_tell": 19}}, "HSE06-D3(BJ) against r²SCAN+rVV10": {"on_each_member's_sign": {"agree": 21, "disagree": 0}, "on_each_pair's_order": {"agree": 197, "disagree": 0, "too_close_to_tell": 13}, "mean_difference": 0.0529, "mean_absolute_difference_as_percent_of_the_mean_size": 3.3, "mean_absolute_difference_in_changes_between_members_as_percent_of_their_mean_size": 8.7}, "rev-vdW-DF2 against r²SCAN+rVV10": {"on_each_member's_sign": {"agree": 21, "disagree": 0}, "on_each_pair's_order": {"agree": 197, "disagree": 0, "too_close_to_tell": 13}, "mean_difference": -0.0581, "mean_absolute_difference_as_percent_of_the_mean_size": 4.0, "mean_absolute_difference_in_changes_between_members_as_percent_of_their_mean_size": 10.5}, "ωB97M-V against r²SCAN+rVV10": {"on_each_member's_sign": {"agree": 21, "disagree": 0}, "on_each_pair's_order": {"agree": 197, "disagree": 1, "too_close_to_tell": 12}, "mean_difference": 0.0129, "mean_absolute_difference_as_percent_of_the_mean_size": 2.5, "mean_absolute_difference_in_changes_between_members_as_percent_of_their_mean_size": 10.2}, "RPBE against r²SCAN+rVV10": {"on_each_member's_sign": {"agree": 21, "disagree": 0}, "on_each_pair's_order": {"agree": 177, "disagree": 18, "too_close_to_tell": 15}, "mean_difference": 0.203, "mean_absolute_difference_as_percent_of_the_mean_size": 12.7, "mean_absolute_difference_in_changes_between_members_as_percent_of_their_mean_size": 31.9}, "CCSD(T) on a cluster against r²SCAN+rVV10": {"on_each_member's_sign": {"agree": 18, "disagree": 0}, "on_each_pair's_order": {"agree": 143, "disagree": 0, "too_close_to_tell": 10}, "mean_difference": 0.189, "mean_absolute_difference_as_percent_of_the_mean_size": 11.5, "mean_absolute_difference_in_changes_between_members_as_percent_of_their_mean_size": 13.8}}}, {"quantity": "the largest rise on the whole way from the reactants to the products, any desorption included, in eV", "methods_and_checks": [{"for": ["AlCl(CH₃)₂", "HfCl₄", "WCl₆", "ZrCl₄"], "about": "A model of a step in thermal atomic layer etching. Materials and reagents are varied systematically, so this pair needn't be a known or workable etch. A star marks what is bound to the surface. Each gas is the one written molecule, though some would condense or form dimers, as those of Al and Ga do strongly. Plane-wave PAW DFT on slabs in the DFT code, with no zero-point terms. A learned potential proposed the structures, r²SCAN+rVV10 converged them, and any other method is a single point on those. This sort missed our check against the temperatures at which chlorosilanes begin to exchange Cl for F on fluoride powders, which tests only an order. Over 14 cases, the path's highest point over the free reagent in r²SCAN+rVV10 put 16 of 22 like pairs (73%) in the measured order, where the mark was 75% and chance gives 50%. No other reagent or sort of surface was tested. Si(CH₃)₄, which doesn't react, lay above SiCl₄ on 5 of the 5 fluorides that have both values, where the mark was 5 of 6. No single step's measured barrier was found. RPBE has no dispersion term, so can put a state that dispersion binds, as it does a large adsorbed molecule, far too high. The methods' agreement is therefore also counted without it. A search with twice the effort and another seed led DFT to a highest saddle or a product over 0.1 eV lower in 8 of 28 repeated cases (by up to 1.19 eV), and to another sort of outcome in 3. On bare oxides alone, it found a lower one in 4 of 7. "}, {"for": ["AlCl₂(CH₃)", "AlCl₃", "BCl₃", "BF₂Cl", "CCl₄", "GaCl₃", "GeCl₄", "HCl", "NbCl₅", "PCl₃", "SOCl₂", "SiCl(CH₃)₃", "SiCl₂(CH₃)₂", "SiCl₃(CH₃)", "SiCl₄", "SiF₂Cl₂", "SiHCl(CH₃)₂", "SnCl₂", "SnCl₄"], "about": "A model of a step in thermal atomic layer etching. Materials and reagents are varied systematically, so this pair needn't be a known or workable etch. A star marks what is bound to the surface. Each gas is the one written molecule, though some would condense or form dimers, as those of Al and Ga do strongly. Plane-wave PAW DFT on slabs in the DFT code, with no zero-point terms. A learned potential proposed the structures, r²SCAN+rVV10 converged them, and any other method is a single point on those. This sort missed our check against the temperatures at which chlorosilanes begin to exchange Cl for F on fluoride powders, which tests only an order. Over 14 cases, the path's highest point over the free reagent in r²SCAN+rVV10 put 16 of 22 like pairs (73%) in the measured order, where the mark was 75% and chance gives 50%. No other reagent or sort of surface was tested. Si(CH₃)₄, which doesn't react, lay above SiCl₄ on 5 of the 5 fluorides that have both values, where the mark was 5 of 6. No single step's measured barrier was found. RPBE has no dispersion term, so can put a state that dispersion binds, as it does a large adsorbed molecule, far too high. The methods' agreement is therefore also counted without it. A value “on a cluster” is a hybrid's on the slab, corrected to the named method on a cluster that is cut from it, and so isn't independent of that hybrid's. A search with twice the effort and another seed led DFT to a highest saddle or a product over 0.1 eV lower in 8 of 28 repeated cases (by up to 1.19 eV), and to another sort of outcome in 3. On bare oxides alone, it found a lower one in 4 of 7. "}], "members": [{"member": "AlCl(CH₃)₂", "note": "F* + AlCl(CH₃)₂ → Cl* + AlF(CH₃)₂. Al goes to a terminal F of the same Si atom. The Al–F bond is already made at the path's start, and its forming may have a barrier. In r²SCAN+rVV10 this path's own products lie 0.2 eV above the saddle. Only a part of the step has a saddle, so this path may rise further. Its own record lists a doubt.", "r²SCAN+rVV10": 0.91, "HSE06-D3(BJ)": 0.87, "rev-vdW-DF2": 0.7, "RPBE": 1.04, "ωB97M-V": 0.89}, {"member": "AlCl₂(CH₃)", "note": "F* + AlCl₂(CH₃) → Cl* + AlFCl(CH₃). Al goes to a terminal F of the same Si atom. The Al–F bond is already made at the path's start, and its forming may have a barrier. In r²SCAN+rVV10 this path's own products lie 0.1 eV above the saddle.", "r²SCAN+rVV10": 0.98, "CCSD(T) on a cluster": 0.98, "HSE06-D3(BJ)": 0.94, "rev-vdW-DF2": 0.82, "RPBE": 1.09, "ωB97M-V": 0.94}, {"member": "AlCl₃", "note": "F* + AlCl₃ → Cl* + AlFCl₂. Al goes to a terminal F of the same Si atom. The Al–F bond is already made at the path's start, and its forming may have a barrier. In r²SCAN+rVV10 this path's own products lie 0.1 eV above the saddle.", "r²SCAN+rVV10": 1.02, "CCSD(T) on a cluster": 1.0, "HSE06-D3(BJ)": 1.0, "rev-vdW-DF2": 0.82, "RPBE": 0.93, "ωB97M-V": 0.99}, {"member": "BCl₃", "note": "F* + BCl₃ → Cl* + BFCl₂. B goes to a terminal F of the same Si atom.", "r²SCAN+rVV10": 1.44, "CCSD(T) on a cluster": 1.59, "HSE06-D3(BJ)": 1.44, "rev-vdW-DF2": 1.38, "RPBE": 1.77, "ωB97M-V": 1.43}, {"member": "BF₂Cl", "note": "F* + BF₂Cl → Cl* + BF₃. B goes to a terminal F of the same Si atom.", "r²SCAN+rVV10": 1.28, "CCSD(T) on a cluster": 1.47, "HSE06-D3(BJ)": 1.29, "rev-vdW-DF2": 1.24, "RPBE": 1.57, "ωB97M-V": 1.31}, {"member": "CCl₄", "note": "F* + CCl₄ → Cl* + CFCl₃. C goes to a terminal F of the same Si atom. On its way CCl₃ is held as a cation, with a Bader charge of +0.5. Its path's highest saddle is another motion's."}, {"member": "GaCl₃", "note": "F* + GaCl₃ → Cl* + GaFCl₂. Ga goes to a terminal F of the same Si atom. The Ga–F bond is already made at the path's start, and its forming may have a barrier. In r²SCAN+rVV10 this path's own products lie 0.2 eV above the saddle.", "r²SCAN+rVV10": 1.41, "CCSD(T) on a cluster": 1.39, "HSE06-D3(BJ)": 1.38, "rev-vdW-DF2": 1.2, "RPBE": 1.5, "ωB97M-V": 1.39}, {"member": "GeCl₄", "note": "F* + GeCl₄ → Cl* + GeFCl₃. Ge goes to a terminal F of the same Si atom.", "r²SCAN+rVV10": 2.06, "CCSD(T) on a cluster": 2.36, "HSE06-D3(BJ)": 2.17, "rev-vdW-DF2": 2.02, "RPBE": 2.71, "ωB97M-V": 2.13}, {"member": "HCl", "note": "F* + HCl → Cl* + HF. H goes to a terminal F of the same Si atom.", "r²SCAN+rVV10": 1.77, "CCSD(T) on a cluster": 2.08, "HSE06-D3(BJ)": 1.83, "rev-vdW-DF2": 1.68, "RPBE": 1.89, "ωB97M-V": 1.9}, {"member": "HfCl₄", "note": "F* + HfCl₄ → Cl* + HfFCl₃. Hf goes to a terminal F of the same Si atom. The Hf–F bond is already made at the path's start, and its forming may have a barrier.", "r²SCAN+rVV10": 0.99, "HSE06-D3(BJ)": 1.05, "rev-vdW-DF2": 1.0, "RPBE": 1.73, "ωB97M-V": 0.98}, {"member": "NbCl₅", "note": "F* + NbCl₅ → Cl* + NbFCl₄. Nb goes to a terminal F of the same Si atom. The Nb–F bond is already made at the path's start, and its forming may have a barrier.", "r²SCAN+rVV10": 1.05, "CCSD(T) on a cluster": 1.14, "HSE06-D3(BJ)": 1.1, "rev-vdW-DF2": 1.04, "RPBE": 1.73, "ωB97M-V": 1.04}, {"member": "PCl₃", "note": "F* + PCl₃ → Cl* + PFCl₂. P goes to a terminal F of the same Si atom.", "r²SCAN+rVV10": 2.18, "CCSD(T) on a cluster": 2.46, "HSE06-D3(BJ)": 2.28, "rev-vdW-DF2": 2.01, "RPBE": 2.47, "ωB97M-V": 2.24}, {"member": "SOCl₂", "note": "F* + SOCl₂ → Cl* + SOFCl. S goes to a terminal F of the same Si atom.", "r²SCAN+rVV10": 2.36, "CCSD(T) on a cluster": 2.58, "HSE06-D3(BJ)": 2.54, "rev-vdW-DF2": 2.24, "RPBE": 2.76, "ωB97M-V": 2.39}, {"member": "SiCl(CH₃)₃", "note": "F* + SiCl(CH₃)₃ → Cl* + SiF(CH₃)₃. Si goes to a terminal F of the same Si atom.", "r²SCAN+rVV10": 1.93, "CCSD(T) on a cluster": 2.11, "HSE06-D3(BJ)": 1.96, "rev-vdW-DF2": 1.83, "RPBE": 2.27, "ωB97M-V": 1.91}, {"member": "SiCl₂(CH₃)₂", "note": "F* + SiCl₂(CH₃)₂ → Cl* + SiFCl(CH₃)₂. Si goes to a terminal F of the same Si atom.", "r²SCAN+rVV10": 1.92, "CCSD(T) on a cluster": 2.1, "HSE06-D3(BJ)": 1.94, "rev-vdW-DF2": 1.83, "RPBE": 2.32, "ωB97M-V": 1.9}, {"member": "SiCl₃(CH₃)", "note": "F* + SiCl₃(CH₃) → Cl* + SiFCl₂(CH₃). Si goes to a terminal F of the same Si atom.", "r²SCAN+rVV10": 2.07, "CCSD(T) on a cluster": 2.25, "HSE06-D3(BJ)": 2.1, "rev-vdW-DF2": 1.97, "RPBE": 2.49, "ωB97M-V": 2.06}, {"member": "SiCl₄", "note": "F* + SiCl₄ → Cl* + SiFCl₃. Si goes to a terminal F of the same Si atom.", "r²SCAN+rVV10": 2.12, "CCSD(T) on a cluster": 2.33, "HSE06-D3(BJ)": 2.14, "rev-vdW-DF2": 2.03, "RPBE": 2.56, "ωB97M-V": 2.14}, {"member": "SiF₂Cl₂", "note": "F* + SiF₂Cl₂ → Cl* + SiF₃Cl. Si goes to a terminal F of the same Si atom.", "r²SCAN+rVV10": 1.97, "CCSD(T) on a cluster": 2.19, "HSE06-D3(BJ)": 2.03, "rev-vdW-DF2": 1.92, "RPBE": 2.43, "ωB97M-V": 2.0}, {"member": "SiHCl(CH₃)₂", "note": "F* + SiHCl(CH₃)₂ → Cl* + SiHF(CH₃)₂. Si goes to a terminal F of the same Si atom.", "r²SCAN+rVV10": 1.9, "CCSD(T) on a cluster": 2.07, "HSE06-D3(BJ)": 1.92, "rev-vdW-DF2": 1.78, "RPBE": 2.14, "ωB97M-V": 1.88}, {"member": "SnCl₂", "note": "F* + SnCl₂ → Cl* + SnFCl. Sn goes to a terminal F of the same Si atom.", "r²SCAN+rVV10": 1.33, "CCSD(T) on a cluster": 1.37, "HSE06-D3(BJ)": 1.35, "rev-vdW-DF2": 1.2, "RPBE": 1.43, "ωB97M-V": 1.31}, {"member": "SnCl₄", "note": "F* + SnCl₄ → Cl* + SnFCl₃. Sn goes to a terminal F of the same Si atom.", "r²SCAN+rVV10": 1.49, "CCSD(T) on a cluster": 1.74, "HSE06-D3(BJ)": 1.63, "rev-vdW-DF2": 1.54, "RPBE": 2.26, "ωB97M-V": 1.57}, {"member": "WCl₆", "note": "F* + WCl₆ → Cl* + WFCl₅. W goes to a terminal F of the same Si atom.", "r²SCAN+rVV10": 1.88, "HSE06-D3(BJ)": 1.94, "rev-vdW-DF2": 1.86, "RPBE": 2.63, "ωB97M-V": 1.72}, {"member": "ZrCl₄", "note": "F* + ZrCl₄ → Cl* + ZrFCl₃. Zr goes to a terminal F of the same Si atom. The Zr–F bond is already made at the path's start, and its forming may have a barrier.", "r²SCAN+rVV10": 0.98, "HSE06-D3(BJ)": 1.04, "rev-vdW-DF2": 0.98, "RPBE": 1.71, "ωB97M-V": 0.96}], "agreement": {"margin": 0.03, "all methods but RPBE and CCSD(T) on a cluster": {"on_each_member's_sign": {"agree": 22, "disagree": 0}, "on_each_pair's_order": {"agree": 206, "disagree": 5, "too_close_to_tell": 20}}, "all methods": {"on_each_member's_sign": {"agree": 22, "disagree": 0}, "on_each_pair's_order": {"agree": 186, "disagree": 27, "too_close_to_tell": 18}}, "HSE06-D3(BJ) against r²SCAN+rVV10": {"on_each_member's_sign": {"agree": 22, "disagree": 0}, "on_each_pair's_order": {"agree": 215, "disagree": 1, "too_close_to_tell": 15}, "mean_difference": 0.0409, "mean_absolute_difference_as_percent_of_the_mean_size": 3.3, "mean_absolute_difference_in_changes_between_members_as_percent_of_their_mean_size": 11.4}, "rev-vdW-DF2 against r²SCAN+rVV10": {"on_each_member's_sign": {"agree": 22, "disagree": 0}, "on_each_pair's_order": {"agree": 210, "disagree": 3, "too_close_to_tell": 18}, "mean_difference": -0.0886, "mean_absolute_difference_as_percent_of_the_mean_size": 5.9, "mean_absolute_difference_in_changes_between_members_as_percent_of_their_mean_size": 15.6}, "ωB97M-V against r²SCAN+rVV10": {"on_each_member's_sign": {"agree": 22, "disagree": 0}, "on_each_pair's_order": {"agree": 213, "disagree": 1, "too_close_to_tell": 17}, "mean_difference": 0.00182, "mean_absolute_difference_as_percent_of_the_mean_size": 2.5, "mean_absolute_difference_in_changes_between_members_as_percent_of_their_mean_size": 10.5}, "RPBE against r²SCAN+rVV10": {"on_each_member's_sign": {"agree": 22, "disagree": 0}, "on_each_pair's_order": {"agree": 191, "disagree": 25, "too_close_to_tell": 15}, "mean_difference": 0.381, "mean_absolute_difference_as_percent_of_the_mean_size": 24.5, "mean_absolute_difference_in_changes_between_members_as_percent_of_their_mean_size": 53.5}, "CCSD(T) on a cluster against r²SCAN+rVV10": {"on_each_member's_sign": {"agree": 18, "disagree": 0}, "on_each_pair's_order": {"agree": 139, "disagree": 2, "too_close_to_tell": 12}, "mean_difference": 0.163, "mean_absolute_difference_as_percent_of_the_mean_size": 9.9, "mean_absolute_difference_in_changes_between_members_as_percent_of_their_mean_size": 23.5}}}, {"quantity": "the saddle's energy from the gas, in eV", "methods_and_checks": [{"for": ["AlCl(CH₃)₂", "HfCl₄", "WCl₆", "ZrCl₄"], "about": "A model of a step in thermal atomic layer etching. Materials and reagents are varied systematically, so this pair needn't be a known or workable etch. A star marks what is bound to the surface. Each gas is the one written molecule, though some would condense or form dimers, as those of Al and Ga do strongly. Plane-wave PAW DFT on slabs in the DFT code, with no zero-point terms. A learned potential proposed the structures, r²SCAN+rVV10 converged them, and any other method is a single point on those. This sort missed our check against the temperatures at which chlorosilanes begin to exchange Cl for F on fluoride powders, which tests only an order. Over 14 cases, the path's highest point over the free reagent in r²SCAN+rVV10 put 16 of 22 like pairs (73%) in the measured order, where the mark was 75% and chance gives 50%. No other reagent or sort of surface was tested. Si(CH₃)₄, which doesn't react, lay above SiCl₄ on 5 of the 5 fluorides that have both values, where the mark was 5 of 6. No single step's measured barrier was found. RPBE has no dispersion term, so can put a state that dispersion binds, as it does a large adsorbed molecule, far too high. The methods' agreement is therefore also counted without it. A search with twice the effort and another seed led DFT to a highest saddle or a product over 0.1 eV lower in 8 of 28 repeated cases (by up to 1.19 eV), and to another sort of outcome in 3. On bare oxides alone, it found a lower one in 4 of 7. "}, {"for": ["AlCl₂(CH₃)", "AlCl₃", "BCl₃", "BF₂Cl", "CCl₄", "GaCl₃", "GeCl₄", "HCl", "NbCl₅", "PCl₃", "SOCl₂", "SiCl(CH₃)₃", "SiCl₂(CH₃)₂", "SiCl₃(CH₃)", "SiCl₄", "SiF₂Cl₂", "SiHCl(CH₃)₂", "SnCl₂", "SnCl₄"], "about": "A model of a step in thermal atomic layer etching. Materials and reagents are varied systematically, so this pair needn't be a known or workable etch. A star marks what is bound to the surface. Each gas is the one written molecule, though some would condense or form dimers, as those of Al and Ga do strongly. Plane-wave PAW DFT on slabs in the DFT code, with no zero-point terms. A learned potential proposed the structures, r²SCAN+rVV10 converged them, and any other method is a single point on those. This sort missed our check against the temperatures at which chlorosilanes begin to exchange Cl for F on fluoride powders, which tests only an order. Over 14 cases, the path's highest point over the free reagent in r²SCAN+rVV10 put 16 of 22 like pairs (73%) in the measured order, where the mark was 75% and chance gives 50%. No other reagent or sort of surface was tested. Si(CH₃)₄, which doesn't react, lay above SiCl₄ on 5 of the 5 fluorides that have both values, where the mark was 5 of 6. No single step's measured barrier was found. RPBE has no dispersion term, so can put a state that dispersion binds, as it does a large adsorbed molecule, far too high. The methods' agreement is therefore also counted without it. A value “on a cluster” is a hybrid's on the slab, corrected to the named method on a cluster that is cut from it, and so isn't independent of that hybrid's. A search with twice the effort and another seed led DFT to a highest saddle or a product over 0.1 eV lower in 8 of 28 repeated cases (by up to 1.19 eV), and to another sort of outcome in 3. On bare oxides alone, it found a lower one in 4 of 7. "}], "members": [{"member": "AlCl(CH₃)₂", "note": "F* + AlCl(CH₃)₂ → Cl* + AlF(CH₃)₂. Al goes to a terminal F of the same Si atom. The Al–F bond is already made at the path's start, and its forming may have a barrier. In r²SCAN+rVV10 this path's own products lie 0.2 eV above the saddle. Only a part of the step has a saddle."}, {"member": "AlCl₂(CH₃)", "note": "F* + AlCl₂(CH₃) → Cl* + AlFCl(CH₃). Al goes to a terminal F of the same Si atom. The Al–F bond is already made at the path's start, and its forming may have a barrier. In r²SCAN+rVV10 this path's own products lie 0.1 eV above the saddle.", "r²SCAN+rVV10": 0.19, "CCSD(T) on a cluster": 0.34, "HSE06-D3(BJ)": 0.2, "rev-vdW-DF2": 0.3, "RPBE": 1.08, "ωB97M-V": 0.22}, {"member": "AlCl₃", "note": "F* + AlCl₃ → Cl* + AlFCl₂. Al goes to a terminal F of the same Si atom. The Al–F bond is already made at the path's start, and its forming may have a barrier. In r²SCAN+rVV10 this path's own products lie 0.1 eV above the saddle.", "r²SCAN+rVV10": 0.18, "CCSD(T) on a cluster": 0.33, "HSE06-D3(BJ)": 0.16, "rev-vdW-DF2": 0.27, "RPBE": 0.93, "ωB97M-V": 0.2}, {"member": "BCl₃", "note": "F* + BCl₃ → Cl* + BFCl₂. B goes to a terminal F of the same Si atom.", "r²SCAN+rVV10": 1.1, "CCSD(T) on a cluster": 1.25, "HSE06-D3(BJ)": 1.08, "rev-vdW-DF2": 1.11, "RPBE": 1.77, "ωB97M-V": 1.08}, {"member": "BF₂Cl", "note": "F* + BF₂Cl → Cl* + BF₃. B goes to a terminal F of the same Si atom.", "r²SCAN+rVV10": 0.97, "CCSD(T) on a cluster": 1.17, "HSE06-D3(BJ)": 1.02, "rev-vdW-DF2": 1.02, "RPBE": 1.57, "ωB97M-V": 1.01}, {"member": "CCl₄", "note": "F* + CCl₄ → Cl* + CFCl₃. C goes to a terminal F of the same Si atom. On its way CCl₃ is held as a cation, with a Bader charge of +0.5. Its path's highest saddle is another motion's."}, {"member": "GaCl₃", "note": "F* + GaCl₃ → Cl* + GaFCl₂. Ga goes to a terminal F of the same Si atom. The Ga–F bond is already made at the path's start, and its forming may have a barrier. In r²SCAN+rVV10 this path's own products lie 0.2 eV above the saddle.", "r²SCAN+rVV10": 0.71, "CCSD(T) on a cluster": 0.89, "HSE06-D3(BJ)": 0.72, "rev-vdW-DF2": 0.83, "RPBE": 1.5, "ωB97M-V": 0.74}, {"member": "GeCl₄", "note": "F* + GeCl₄ → Cl* + GeFCl₃. Ge goes to a terminal F of the same Si atom.", "r²SCAN+rVV10": 1.68, "CCSD(T) on a cluster": 1.97, "HSE06-D3(BJ)": 1.74, "rev-vdW-DF2": 1.72, "RPBE": 2.71, "ωB97M-V": 1.73}, {"member": "HCl", "note": "F* + HCl → Cl* + HF. H goes to a terminal F of the same Si atom.", "r²SCAN+rVV10": 1.56, "CCSD(T) on a cluster": 1.89, "HSE06-D3(BJ)": 1.62, "rev-vdW-DF2": 1.52, "RPBE": 1.89, "ωB97M-V": 1.7}, {"member": "HfCl₄", "note": "F* + HfCl₄ → Cl* + HfFCl₃. Hf goes to a terminal F of the same Si atom. The Hf–F bond is already made at the path's start, and its forming may have a barrier.", "r²SCAN+rVV10": 0.54, "HSE06-D3(BJ)": 0.55, "rev-vdW-DF2": 0.69, "RPBE": 1.73, "ωB97M-V": 0.5}, {"member": "NbCl₅", "note": "F* + NbCl₅ → Cl* + NbFCl₄. Nb goes to a terminal F of the same Si atom. The Nb–F bond is already made at the path's start, and its forming may have a barrier.", "r²SCAN+rVV10": 0.58, "CCSD(T) on a cluster": 0.69, "HSE06-D3(BJ)": 0.58, "rev-vdW-DF2": 0.7, "RPBE": 1.73, "ωB97M-V": 0.54}, {"member": "PCl₃", "note": "F* + PCl₃ → Cl* + PFCl₂. P goes to a terminal F of the same Si atom.", "r²SCAN+rVV10": 1.83, "CCSD(T) on a cluster": 2.11, "HSE06-D3(BJ)": 1.89, "rev-vdW-DF2": 1.73, "RPBE": 2.47, "ωB97M-V": 1.87}, {"member": "SOCl₂", "note": "F* + SOCl₂ → Cl* + SOFCl. S goes to a terminal F of the same Si atom.", "r²SCAN+rVV10": 2.0, "CCSD(T) on a cluster": 2.24, "HSE06-D3(BJ)": 2.18, "rev-vdW-DF2": 1.95, "RPBE": 2.76, "ωB97M-V": 2.03}, {"member": "SiCl(CH₃)₃", "note": "F* + SiCl(CH₃)₃ → Cl* + SiF(CH₃)₃. Si goes to a terminal F of the same Si atom.", "r²SCAN+rVV10": 1.49, "CCSD(T) on a cluster": 1.66, "HSE06-D3(BJ)": 1.48, "rev-vdW-DF2": 1.46, "RPBE": 2.27, "ωB97M-V": 1.44}, {"member": "SiCl₂(CH₃)₂", "note": "F* + SiCl₂(CH₃)₂ → Cl* + SiFCl(CH₃)₂. Si goes to a terminal F of the same Si atom.", "r²SCAN+rVV10": 1.51, "CCSD(T) on a cluster": 1.68, "HSE06-D3(BJ)": 1.49, "rev-vdW-DF2": 1.5, "RPBE": 2.32, "ωB97M-V": 1.47}, {"member": "SiCl₃(CH₃)", "note": "F* + SiCl₃(CH₃) → Cl* + SiFCl₂(CH₃). Si goes to a terminal F of the same Si atom.", "r²SCAN+rVV10": 1.68, "CCSD(T) on a cluster": 1.86, "HSE06-D3(BJ)": 1.66, "rev-vdW-DF2": 1.66, "RPBE": 2.49, "ωB97M-V": 1.65}, {"member": "SiCl₄", "note": "F* + SiCl₄ → Cl* + SiFCl₃. Si goes to a terminal F of the same Si atom.", "r²SCAN+rVV10": 1.75, "CCSD(T) on a cluster": 1.96, "HSE06-D3(BJ)": 1.72, "rev-vdW-DF2": 1.74, "RPBE": 2.56, "ωB97M-V": 1.75}, {"member": "SiF₂Cl₂", "note": "F* + SiF₂Cl₂ → Cl* + SiF₃Cl. Si goes to a terminal F of the same Si atom.", "r²SCAN+rVV10": 1.61, "CCSD(T) on a cluster": 1.85, "HSE06-D3(BJ)": 1.65, "rev-vdW-DF2": 1.64, "RPBE": 2.43, "ωB97M-V": 1.64}, {"member": "SiHCl(CH₃)₂", "note": "F* + SiHCl(CH₃)₂ → Cl* + SiHF(CH₃)₂. Si goes to a terminal F of the same Si atom.", "r²SCAN+rVV10": 1.48, "CCSD(T) on a cluster": 1.66, "HSE06-D3(BJ)": 1.47, "rev-vdW-DF2": 1.44, "RPBE": 2.14, "ωB97M-V": 1.45}, {"member": "SnCl₂", "note": "F* + SnCl₂ → Cl* + SnFCl. Sn goes to a terminal F of the same Si atom.", "r²SCAN+rVV10": 0.69, "CCSD(T) on a cluster": 0.86, "HSE06-D3(BJ)": 0.69, "rev-vdW-DF2": 0.77, "RPBE": 1.43, "ωB97M-V": 0.68}, {"member": "SnCl₄", "note": "F* + SnCl₄ → Cl* + SnFCl₃. Sn goes to a terminal F of the same Si atom.", "r²SCAN+rVV10": 1.11, "CCSD(T) on a cluster": 1.37, "HSE06-D3(BJ)": 1.18, "rev-vdW-DF2": 1.24, "RPBE": 2.26, "ωB97M-V": 1.17}, {"member": "WCl₆", "note": "F* + WCl₆ → Cl* + WFCl₅. W goes to a terminal F of the same Si atom.", "r²SCAN+rVV10": 1.44, "HSE06-D3(BJ)": 1.39, "rev-vdW-DF2": 1.51, "RPBE": 2.63, "ωB97M-V": 1.26}, {"member": "ZrCl₄", "note": "F* + ZrCl₄ → Cl* + ZrFCl₃. Zr goes to a terminal F of the same Si atom. The Zr–F bond is already made at the path's start, and its forming may have a barrier.", "r²SCAN+rVV10": 0.5, "HSE06-D3(BJ)": 0.52, "rev-vdW-DF2": 0.65, "RPBE": 1.71, "ωB97M-V": 0.47}], "agreement": {"margin": 0.03, "all methods but CCSD(T) on a cluster and RPBE": {"on_each_member's_sign": {"agree": 21, "disagree": 0}, "on_each_pair's_order": {"agree": 189, "disagree": 4, "too_close_to_tell": 17}}, "all methods": {"on_each_member's_sign": {"agree": 21, "disagree": 0}, "on_each_pair's_order": {"agree": 169, "disagree": 27, "too_close_to_tell": 14}}, "HSE06-D3(BJ) against r²SCAN+rVV10": {"on_each_member's_sign": {"agree": 21, "disagree": 0}, "on_each_pair's_order": {"agree": 198, "disagree": 0, "too_close_to_tell": 12}, "mean_difference": 0.0186, "mean_absolute_difference_as_percent_of_the_mean_size": 3.0, "mean_absolute_difference_in_changes_between_members_as_percent_of_their_mean_size": 8.1}, "rev-vdW-DF2 against r²SCAN+rVV10": {"on_each_member's_sign": {"agree": 21, "disagree": 0}, "on_each_pair's_order": {"agree": 193, "disagree": 2, "too_close_to_tell": 15}, "mean_difference": 0.0405, "mean_absolute_difference_as_percent_of_the_mean_size": 5.9, "mean_absolute_difference_in_changes_between_members_as_percent_of_their_mean_size": 13.4}, "ωB97M-V against r²SCAN+rVV10": {"on_each_member's_sign": {"agree": 21, "disagree": 0}, "on_each_pair's_order": {"agree": 197, "disagree": 2, "too_close_to_tell": 11}, "mean_difference": 0.0, "mean_absolute_difference_as_percent_of_the_mean_size": 3.8, "mean_absolute_difference_in_changes_between_members_as_percent_of_their_mean_size": 10.0}, "RPBE against r²SCAN+rVV10": {"on_each_member's_sign": {"agree": 21, "disagree": 0}, "on_each_pair's_order": {"agree": 173, "disagree": 25, "too_close_to_tell": 12}, "mean_difference": 0.847, "mean_absolute_difference_as_percent_of_the_mean_size": 72.3, "mean_absolute_difference_in_changes_between_members_as_percent_of_their_mean_size": 39.7}, "CCSD(T) on a cluster against r²SCAN+rVV10": {"on_each_member's_sign": {"agree": 18, "disagree": 0}, "on_each_pair's_order": {"agree": 142, "disagree": 1, "too_close_to_tell": 10}, "mean_difference": 0.203, "mean_absolute_difference_as_percent_of_the_mean_size": 16.5, "mean_absolute_difference_in_changes_between_members_as_percent_of_their_mean_size": 10.3}}}, {"quantity": "the adsorption energy, in eV", "methods_and_checks": [{"for": ["AlCl(CH₃)₂", "HfCl₄", "WCl₆", "ZrCl₄"], "about": "A model of a step in thermal atomic layer etching. Materials and reagents are varied systematically, so this pair needn't be a known or workable etch. A star marks what is bound to the surface. Each gas is the one written molecule, though some would condense or form dimers, as those of Al and Ga do strongly. Plane-wave PAW DFT on slabs in the DFT code, with no zero-point terms. A learned potential proposed the structures, r²SCAN+rVV10 converged them, and any other method is a single point on those. This sort missed our check against the temperatures at which chlorosilanes begin to exchange Cl for F on fluoride powders, which tests only an order. Over 14 cases, the path's highest point over the free reagent in r²SCAN+rVV10 put 16 of 22 like pairs (73%) in the measured order, where the mark was 75% and chance gives 50%. No other reagent or sort of surface was tested. Si(CH₃)₄, which doesn't react, lay above SiCl₄ on 5 of the 5 fluorides that have both values, where the mark was 5 of 6. No single step's measured barrier was found. RPBE has no dispersion term, so can put a state that dispersion binds, as it does a large adsorbed molecule, far too high. The methods' agreement is therefore also counted without it. A search with twice the effort and another seed led DFT to a highest saddle or a product over 0.1 eV lower in 8 of 28 repeated cases (by up to 1.19 eV), and to another sort of outcome in 3. On bare oxides alone, it found a lower one in 4 of 7. "}, {"for": ["AlCl₂(CH₃)", "AlCl₃", "BCl₃", "BF₂Cl", "CCl₄", "GaCl₃", "GeCl₄", "HCl", "NbCl₅", "PCl₃", "SOCl₂", "SiCl(CH₃)₃", "SiCl₂(CH₃)₂", "SiCl₃(CH₃)", "SiCl₄", "SiF₂Cl₂", "SiHCl(CH₃)₂", "SnCl₂", "SnCl₄"], "about": "A model of a step in thermal atomic layer etching. Materials and reagents are varied systematically, so this pair needn't be a known or workable etch. A star marks what is bound to the surface. Each gas is the one written molecule, though some would condense or form dimers, as those of Al and Ga do strongly. Plane-wave PAW DFT on slabs in the DFT code, with no zero-point terms. A learned potential proposed the structures, r²SCAN+rVV10 converged them, and any other method is a single point on those. This sort missed our check against the temperatures at which chlorosilanes begin to exchange Cl for F on fluoride powders, which tests only an order. Over 14 cases, the path's highest point over the free reagent in r²SCAN+rVV10 put 16 of 22 like pairs (73%) in the measured order, where the mark was 75% and chance gives 50%. No other reagent or sort of surface was tested. Si(CH₃)₄, which doesn't react, lay above SiCl₄ on 5 of the 5 fluorides that have both values, where the mark was 5 of 6. No single step's measured barrier was found. RPBE has no dispersion term, so can put a state that dispersion binds, as it does a large adsorbed molecule, far too high. The methods' agreement is therefore also counted without it. A value “on a cluster” is a hybrid's on the slab, corrected to the named method on a cluster that is cut from it, and so isn't independent of that hybrid's. A search with twice the effort and another seed led DFT to a highest saddle or a product over 0.1 eV lower in 8 of 28 repeated cases (by up to 1.19 eV), and to another sort of outcome in 3. On bare oxides alone, it found a lower one in 4 of 7. "}], "members": [{"member": "AlCl(CH₃)₂", "note": "F* + AlCl(CH₃)₂ → Cl* + AlF(CH₃)₂. The gas is bound as an adduct, by its Al to the surface's F. Its own record lists a doubt.", "r²SCAN+rVV10": -0.59, "HSE06-D3(BJ)": -0.6, "rev-vdW-DF2": -0.46, "RPBE": 0.13, "ωB97M-V": -0.6}, {"member": "AlCl₂(CH₃)", "note": "F* + AlCl₂(CH₃) → Cl* + AlFCl(CH₃). The gas is bound as an adduct, by its Al to the surface's F.", "r²SCAN+rVV10": -0.68, "CCSD(T) on a cluster": -0.64, "HSE06-D3(BJ)": -0.69, "rev-vdW-DF2": -0.52, "RPBE": 0.08, "ωB97M-V": -0.68}, {"member": "AlCl₃", "note": "F* + AlCl₃ → Cl* + AlFCl₂. The gas is bound as an adduct, by its Al to the surface's F.", "r²SCAN+rVV10": -0.71, "CCSD(T) on a cluster": -0.67, "HSE06-D3(BJ)": -0.74, "rev-vdW-DF2": -0.55, "RPBE": 0.01, "ωB97M-V": -0.71}, {"member": "BCl₃", "note": "F* + BCl₃ → Cl* + BFCl₂.", "r²SCAN+rVV10": -0.34, "CCSD(T) on a cluster": -0.33, "HSE06-D3(BJ)": -0.36, "rev-vdW-DF2": -0.27, "RPBE": 0.23, "ωB97M-V": -0.35}, {"member": "BF₂Cl", "note": "F* + BF₂Cl → Cl* + BF₃.", "r²SCAN+rVV10": -0.31, "CCSD(T) on a cluster": -0.3, "HSE06-D3(BJ)": -0.27, "rev-vdW-DF2": -0.22, "RPBE": 0.16, "ωB97M-V": -0.3}, {"member": "CCl₄", "note": "F* + CCl₄ → Cl* + CFCl₃. Its own record lists a doubt.", "r²SCAN+rVV10": -0.37, "CCSD(T) on a cluster": -0.36, "HSE06-D3(BJ)": -0.37, "rev-vdW-DF2": -0.29, "RPBE": 0.26, "ωB97M-V on a cluster": -0.38}, {"member": "GaCl₃", "note": "F* + GaCl₃ → Cl* + GaFCl₂. The gas is bound as an adduct, by its Ga to the surface's F.", "r²SCAN+rVV10": -0.52, "CCSD(T) on a cluster": -0.47, "HSE06-D3(BJ)": -0.53, "rev-vdW-DF2": -0.37, "RPBE": 0.18, "ωB97M-V": -0.52}, {"member": "GeCl₄", "note": "F* + GeCl₄ → Cl* + GeFCl₃.", "r²SCAN+rVV10": -0.39, "CCSD(T) on a cluster": -0.38, "HSE06-D3(BJ)": -0.43, "rev-vdW-DF2": -0.3, "RPBE": 0.26, "ωB97M-V": -0.4}, {"member": "HCl", "note": "F* + HCl → Cl* + HF.", "r²SCAN+rVV10": -0.21, "CCSD(T) on a cluster": -0.19, "HSE06-D3(BJ)": -0.21, "rev-vdW-DF2": -0.17, "RPBE": 0.07, "ωB97M-V": -0.2}, {"member": "HfCl₄", "note": "F* + HfCl₄ → Cl* + HfFCl₃. The gas is bound as an adduct, by its Hf to the surface's F.", "r²SCAN+rVV10": -0.45, "HSE06-D3(BJ)": -0.5, "rev-vdW-DF2": -0.31, "RPBE": 0.31, "ωB97M-V": -0.47}, {"member": "NbCl₅", "note": "F* + NbCl₅ → Cl* + NbFCl₄. The gas is bound as an adduct, by its Nb to the surface's F.", "r²SCAN+rVV10": -0.48, "CCSD(T) on a cluster": -0.45, "HSE06-D3(BJ)": -0.51, "rev-vdW-DF2": -0.34, "RPBE": 0.38, "ωB97M-V": -0.5}, {"member": "PCl₃", "note": "F* + PCl₃ → Cl* + PFCl₂.", "r²SCAN+rVV10": -0.35, "CCSD(T) on a cluster": -0.35, "HSE06-D3(BJ)": -0.4, "rev-vdW-DF2": -0.28, "RPBE": 0.24, "ωB97M-V": -0.37}, {"member": "SOCl₂", "note": "F* + SOCl₂ → Cl* + SOFCl.", "r²SCAN+rVV10": -0.36, "CCSD(T) on a cluster": -0.34, "HSE06-D3(BJ)": -0.37, "rev-vdW-DF2": -0.28, "RPBE": 0.24, "ωB97M-V": -0.36}, {"member": "SiCl(CH₃)₃", "note": "F* + SiCl(CH₃)₃ → Cl* + SiF(CH₃)₃.", "r²SCAN+rVV10": -0.44, "CCSD(T) on a cluster": -0.45, "HSE06-D3(BJ)": -0.48, "rev-vdW-DF2": -0.37, "RPBE": 0.23, "ωB97M-V": -0.47}, {"member": "SiCl₂(CH₃)₂", "note": "F* + SiCl₂(CH₃)₂ → Cl* + SiFCl(CH₃)₂.", "r²SCAN+rVV10": -0.41, "CCSD(T) on a cluster": -0.42, "HSE06-D3(BJ)": -0.45, "rev-vdW-DF2": -0.34, "RPBE": 0.23, "ωB97M-V": -0.43}, {"member": "SiCl₃(CH₃)", "note": "F* + SiCl₃(CH₃) → Cl* + SiFCl₂(CH₃).", "r²SCAN+rVV10": -0.39, "CCSD(T) on a cluster": -0.39, "HSE06-D3(BJ)": -0.44, "rev-vdW-DF2": -0.31, "RPBE": 0.23, "ωB97M-V": -0.4}, {"member": "SiCl₄", "note": "F* + SiCl₄ → Cl* + SiFCl₃.", "r²SCAN+rVV10": -0.37, "CCSD(T) on a cluster": -0.37, "HSE06-D3(BJ)": -0.42, "rev-vdW-DF2": -0.3, "RPBE": 0.25, "ωB97M-V": -0.39}, {"member": "SiF₂Cl₂", "note": "F* + SiF₂Cl₂ → Cl* + SiF₃Cl.", "r²SCAN+rVV10": -0.36, "CCSD(T) on a cluster": -0.35, "HSE06-D3(BJ)": -0.39, "rev-vdW-DF2": -0.28, "RPBE": 0.19, "ωB97M-V": -0.36}, {"member": "SiHCl(CH₃)₂", "note": "F* + SiHCl(CH₃)₂ → Cl* + SiHF(CH₃)₂.", "r²SCAN+rVV10": -0.41, "CCSD(T) on a cluster": -0.42, "HSE06-D3(BJ)": -0.45, "rev-vdW-DF2": -0.35, "RPBE": 0.21, "ωB97M-V": -0.43}, {"member": "SnCl₂", "note": "F* + SnCl₂ → Cl* + SnFCl.", "r²SCAN+rVV10": -0.55, "CCSD(T) on a cluster": -0.51, "HSE06-D3(BJ)": -0.59, "rev-vdW-DF2": -0.43, "RPBE": 0.16, "ωB97M-V": -0.57}, {"member": "SnCl₄", "note": "F* + SnCl₄ → Cl* + SnFCl₃.", "r²SCAN+rVV10": -0.39, "CCSD(T) on a cluster": -0.37, "HSE06-D3(BJ)": -0.45, "rev-vdW-DF2": -0.3, "RPBE": 0.24, "ωB97M-V": -0.4}, {"member": "WCl₆", "note": "F* + WCl₆ → Cl* + WFCl₅.", "r²SCAN+rVV10": -0.44, "HSE06-D3(BJ)": -0.55, "rev-vdW-DF2": -0.35, "RPBE": 0.32, "ωB97M-V": -0.46}, {"member": "ZrCl₄", "note": "F* + ZrCl₄ → Cl* + ZrFCl₃. The gas is bound as an adduct, by its Zr to the surface's F.", "r²SCAN+rVV10": -0.47, "HSE06-D3(BJ)": -0.52, "rev-vdW-DF2": -0.33, "RPBE": 0.3, "ωB97M-V": -0.49}], "agreement": {"margin": 0.03, "all methods but RPBE and CCSD(T) on a cluster and ωB97M-V on a cluster": {"on_each_member's_sign": {"agree": 23, "disagree": 0}, "on_each_pair's_order": {"agree": 164, "disagree": 3, "too_close_to_tell": 86}}, "all methods": {"on_each_member's_sign": {"agree": 0, "disagree": 22, "too_close_to_tell": 1}, "on_each_pair's_order": {"agree": 82, "disagree": 88, "too_close_to_tell": 83}}, "HSE06-D3(BJ) against r²SCAN+rVV10": {"on_each_member's_sign": {"agree": 23, "disagree": 0}, "on_each_pair's_order": {"agree": 190, "disagree": 1, "too_close_to_tell": 62}, "mean_difference": -0.0317, "mean_absolute_difference_as_percent_of_the_mean_size": 8.1, "mean_absolute_difference_in_changes_between_members_as_percent_of_their_mean_size": 24.3}, "rev-vdW-DF2 against r²SCAN+rVV10": {"on_each_member's_sign": {"agree": 23, "disagree": 0}, "on_each_pair's_order": {"agree": 169, "disagree": 1, "too_close_to_tell": 83}, "mean_difference": 0.0987, "mean_absolute_difference_as_percent_of_the_mean_size": 22.7, "mean_absolute_difference_in_changes_between_members_as_percent_of_their_mean_size": 31.5}, "ωB97M-V against r²SCAN+rVV10": {"on_each_member's_sign": {"agree": 22, "disagree": 0}, "on_each_pair's_order": {"agree": 180, "disagree": 0, "too_close_to_tell": 51}, "mean_difference": -0.0109, "mean_absolute_difference_as_percent_of_the_mean_size": 2.9, "mean_absolute_difference_in_changes_between_members_as_percent_of_their_mean_size": 9.6}, "RPBE against r²SCAN+rVV10": {"on_each_member's_sign": {"agree": 0, "disagree": 22, "too_close_to_tell": 1}, "on_each_pair's_order": {"agree": 89, "disagree": 80, "too_close_to_tell": 84}, "mean_difference": 0.648, "mean_absolute_difference_as_percent_of_the_mean_size": 149.1, "mean_absolute_difference_in_changes_between_members_as_percent_of_their_mean_size": 99.5}, "CCSD(T) on a cluster against r²SCAN+rVV10": {"on_each_member's_sign": {"agree": 19, "disagree": 0}, "on_each_pair's_order": {"agree": 122, "disagree": 0, "too_close_to_tell": 49}, "mean_difference": 0.0147, "mean_absolute_difference_as_percent_of_the_mean_size": 4.2, "mean_absolute_difference_in_changes_between_members_as_percent_of_their_mean_size": 16.4}}}, {"quantity": "the reaction energy, in eV", "methods_and_checks": [{"for": ["AlCl(CH₃)₂", "HfCl₄", "WCl₆", "ZrCl₄"], "about": "A model of a step in thermal atomic layer etching. Materials and reagents are varied systematically, so this pair needn't be a known or workable etch. A star marks what is bound to the surface. Each gas is the one written molecule, though some would condense or form dimers, as those of Al and Ga do strongly. Plane-wave PAW DFT on slabs in the DFT code, with no zero-point terms. A learned potential proposed the structures, r²SCAN+rVV10 converged them, and any other method is a single point on those. This sort missed our check against the temperatures at which chlorosilanes begin to exchange Cl for F on fluoride powders, which tests only an order. Over 14 cases, the path's highest point over the free reagent in r²SCAN+rVV10 put 16 of 22 like pairs (73%) in the measured order, where the mark was 75% and chance gives 50%. No other reagent or sort of surface was tested. Si(CH₃)₄, which doesn't react, lay above SiCl₄ on 5 of the 5 fluorides that have both values, where the mark was 5 of 6. No single step's measured barrier was found. RPBE has no dispersion term, so can put a state that dispersion binds, as it does a large adsorbed molecule, far too high. The methods' agreement is therefore also counted without it. A search with twice the effort and another seed led DFT to a highest saddle or a product over 0.1 eV lower in 8 of 28 repeated cases (by up to 1.19 eV), and to another sort of outcome in 3. On bare oxides alone, it found a lower one in 4 of 7. "}, {"for": ["AlCl₂(CH₃)", "AlCl₃", "BCl₃", "BF₂Cl", "CCl₄", "GaCl₃", "GeCl₄", "HCl", "NbCl₅", "PCl₃", "SOCl₂", "SiCl(CH₃)₃", "SiCl₂(CH₃)₂", "SiCl₃(CH₃)", "SiCl₄", "SiF₂Cl₂", "SiHCl(CH₃)₂", "SnCl₂", "SnCl₄"], "about": "A model of a step in thermal atomic layer etching. Materials and reagents are varied systematically, so this pair needn't be a known or workable etch. A star marks what is bound to the surface. Each gas is the one written molecule, though some would condense or form dimers, as those of Al and Ga do strongly. Plane-wave PAW DFT on slabs in the DFT code, with no zero-point terms. A learned potential proposed the structures, r²SCAN+rVV10 converged them, and any other method is a single point on those. This sort missed our check against the temperatures at which chlorosilanes begin to exchange Cl for F on fluoride powders, which tests only an order. Over 14 cases, the path's highest point over the free reagent in r²SCAN+rVV10 put 16 of 22 like pairs (73%) in the measured order, where the mark was 75% and chance gives 50%. No other reagent or sort of surface was tested. Si(CH₃)₄, which doesn't react, lay above SiCl₄ on 5 of the 5 fluorides that have both values, where the mark was 5 of 6. No single step's measured barrier was found. RPBE has no dispersion term, so can put a state that dispersion binds, as it does a large adsorbed molecule, far too high. The methods' agreement is therefore also counted without it. A value “on a cluster” is a hybrid's on the slab, corrected to the named method on a cluster that is cut from it, and so isn't independent of that hybrid's. A search with twice the effort and another seed led DFT to a highest saddle or a product over 0.1 eV lower in 8 of 28 repeated cases (by up to 1.19 eV), and to another sort of outcome in 3. On bare oxides alone, it found a lower one in 4 of 7. "}], "members": [{"member": "AlCl(CH₃)₂", "note": "F* + AlCl(CH₃)₂ → Cl* + AlF(CH₃)₂. Its own record lists a doubt.", "r²SCAN+rVV10": 0.32, "HSE06-D3(BJ)": 0.27, "rev-vdW-DF2": 0.24, "RPBE": 0.31, "ωB97M-V": 0.29}, {"member": "AlCl₂(CH₃)", "note": "F* + AlCl₂(CH₃) → Cl* + AlFCl(CH₃).", "r²SCAN+rVV10": 0.3, "CCSD(T) on a cluster": 0.29, "HSE06-D3(BJ)": 0.25, "rev-vdW-DF2": 0.22, "RPBE": 0.29, "ωB97M-V": 0.26}, {"member": "AlCl₃", "note": "F* + AlCl₃ → Cl* + AlFCl₂.", "r²SCAN+rVV10": 0.3, "CCSD(T) on a cluster": 0.3, "HSE06-D3(BJ)": 0.26, "rev-vdW-DF2": 0.24, "RPBE": 0.31, "ωB97M-V": 0.28}, {"member": "BCl₃", "note": "F* + BCl₃ → Cl* + BFCl₂.", "r²SCAN+rVV10": -0.07, "CCSD(T) on a cluster": -0.04, "HSE06-D3(BJ)": -0.12, "rev-vdW-DF2": -0.07, "RPBE": -0.02, "ωB97M-V": -0.11}, {"member": "BF₂Cl", "note": "F* + BF₂Cl → Cl* + BF₃.", "r²SCAN+rVV10": -0.1, "CCSD(T) on a cluster": -0.11, "HSE06-D3(BJ)": -0.19, "rev-vdW-DF2": -0.11, "RPBE": -0.03, "ωB97M-V": -0.14}, {"member": "CCl₄", "note": "F* + CCl₄ → Cl* + CFCl₃. Its own record lists a doubt.", "r²SCAN+rVV10": 0.28, "CCSD(T) on a cluster": 0.41, "HSE06-D3(BJ)": 0.23, "rev-vdW-DF2": 0.31, "RPBE": 0.3, "ωB97M-V on a cluster": 0.27}, {"member": "GaCl₃", "note": "F* + GaCl₃ → Cl* + GaFCl₂.", "r²SCAN+rVV10": 0.89, "CCSD(T) on a cluster": 0.92, "HSE06-D3(BJ)": 0.84, "rev-vdW-DF2": 0.82, "RPBE": 0.85, "ωB97M-V": 0.87}, {"member": "GeCl₄", "note": "F* + GeCl₄ → Cl* + GeFCl₃.", "r²SCAN+rVV10": 0.61, "CCSD(T) on a cluster": 0.65, "HSE06-D3(BJ)": 0.59, "rev-vdW-DF2": 0.6, "RPBE": 0.62, "ωB97M-V": 0.6}, {"member": "HCl", "note": "F* + HCl → Cl* + HF.", "r²SCAN+rVV10": 0.54, "CCSD(T) on a cluster": 0.55, "HSE06-D3(BJ)": 0.42, "rev-vdW-DF2": 0.48, "RPBE": 0.52, "ωB97M-V": 0.5}, {"member": "HfCl₄", "note": "F* + HfCl₄ → Cl* + HfFCl₃.", "r²SCAN+rVV10": 0.34, "HSE06-D3(BJ)": 0.3, "rev-vdW-DF2": 0.27, "RPBE": 0.28, "ωB97M-V": 0.31}, {"member": "NbCl₅", "note": "F* + NbCl₅ → Cl* + NbFCl₄.", "r²SCAN+rVV10": 0.29, "CCSD(T) on a cluster": 0.38, "HSE06-D3(BJ)": 0.28, "rev-vdW-DF2": 0.26, "RPBE": 0.26, "ωB97M-V": 0.22}, {"member": "PCl₃", "note": "F* + PCl₃ → Cl* + PFCl₂.", "r²SCAN+rVV10": 0.23, "CCSD(T) on a cluster": 0.25, "HSE06-D3(BJ)": 0.19, "rev-vdW-DF2": 0.23, "RPBE": 0.29, "ωB97M-V": 0.15}, {"member": "SOCl₂", "note": "F* + SOCl₂ → Cl* + SOFCl.", "r²SCAN+rVV10": 0.48, "CCSD(T) on a cluster": 0.5, "HSE06-D3(BJ)": 0.4, "rev-vdW-DF2": 0.5, "RPBE": 0.53, "ωB97M-V": 0.34}, {"member": "SiCl(CH₃)₃", "note": "F* + SiCl(CH₃)₃ → Cl* + SiF(CH₃)₃.", "r²SCAN+rVV10": 0.14, "CCSD(T) on a cluster": 0.16, "HSE06-D3(BJ)": 0.12, "rev-vdW-DF2": 0.12, "RPBE": 0.17, "ωB97M-V": 0.12}, {"member": "SiCl₂(CH₃)₂", "note": "F* + SiCl₂(CH₃)₂ → Cl* + SiFCl(CH₃)₂.", "r²SCAN+rVV10": 0.07, "CCSD(T) on a cluster": 0.08, "HSE06-D3(BJ)": 0.05, "rev-vdW-DF2": 0.05, "RPBE": 0.11, "ωB97M-V": 0.05}, {"member": "SiCl₃(CH₃)", "note": "F* + SiCl₃(CH₃) → Cl* + SiFCl₂(CH₃).", "r²SCAN+rVV10": 0.02, "CCSD(T) on a cluster": 0.03, "HSE06-D3(BJ)": 0.0, "rev-vdW-DF2": 0.01, "RPBE": 0.07, "ωB97M-V": 0.0}, {"member": "SiCl₄", "note": "F* + SiCl₄ → Cl* + SiFCl₃.", "r²SCAN+rVV10": 0.0, "CCSD(T) on a cluster": 0.0, "HSE06-D3(BJ)": -0.02, "rev-vdW-DF2": 0.0, "RPBE": 0.06, "ωB97M-V": -0.02}, {"member": "SiF₂Cl₂", "note": "F* + SiF₂Cl₂ → Cl* + SiF₃Cl.", "r²SCAN+rVV10": -0.02, "CCSD(T) on a cluster": -0.04, "HSE06-D3(BJ)": -0.06, "rev-vdW-DF2": -0.03, "RPBE": 0.05, "ωB97M-V": -0.04}, {"member": "SiHCl(CH₃)₂", "note": "F* + SiHCl(CH₃)₂ → Cl* + SiHF(CH₃)₂.", "r²SCAN+rVV10": 0.14, "CCSD(T) on a cluster": 0.15, "HSE06-D3(BJ)": 0.12, "rev-vdW-DF2": 0.12, "RPBE": 0.19, "ωB97M-V": 0.12}, {"member": "SnCl₂", "note": "F* + SnCl₂ → Cl* + SnFCl.", "r²SCAN+rVV10": 0.78, "CCSD(T) on a cluster": 0.83, "HSE06-D3(BJ)": 0.76, "rev-vdW-DF2": 0.71, "RPBE": 0.75, "ωB97M-V": 0.75}, {"member": "SnCl₄", "note": "F* + SnCl₄ → Cl* + SnFCl₃.", "r²SCAN+rVV10": 0.86, "CCSD(T) on a cluster": 0.92, "HSE06-D3(BJ)": 0.85, "rev-vdW-DF2": 0.81, "RPBE": 0.82, "ωB97M-V": 0.86}, {"member": "WCl₆", "note": "F* + WCl₆ → Cl* + WFCl₅.", "r²SCAN+rVV10": 0.28, "HSE06-D3(BJ)": 0.29, "rev-vdW-DF2": 0.28, "RPBE": 0.27, "ωB97M-V": 0.22}, {"member": "ZrCl₄", "note": "F* + ZrCl₄ → Cl* + ZrFCl₃.", "r²SCAN+rVV10": 0.34, "HSE06-D3(BJ)": 0.29, "rev-vdW-DF2": 0.27, "RPBE": 0.28, "ωB97M-V": 0.28}], "agreement": {"margin": 0.03, "all methods but RPBE and CCSD(T) on a cluster and ωB97M-V on a cluster": {"on_each_member's_sign": {"agree": 20, "disagree": 0, "too_close_to_tell": 3}, "on_each_pair's_order": {"agree": 213, "disagree": 8, "too_close_to_tell": 32}}, "all methods": {"on_each_member's_sign": {"agree": 18, "disagree": 1, "too_close_to_tell": 4}, "on_each_pair's_order": {"agree": 206, "disagree": 9, "too_close_to_tell": 38}}, "HSE06-D3(BJ) against r²SCAN+rVV10": {"on_each_member's_sign": {"agree": 20, "disagree": 0, "too_close_to_tell": 3}, "on_each_pair's_order": {"agree": 225, "disagree": 0, "too_close_to_tell": 28}, "mean_difference": -0.0391, "mean_absolute_difference_as_percent_of_the_mean_size": 12.4, "mean_absolute_difference_in_changes_between_members_as_percent_of_their_mean_size": 9.6}, "rev-vdW-DF2 against r²SCAN+rVV10": {"on_each_member's_sign": {"agree": 20, "disagree": 0, "too_close_to_tell": 3}, "on_each_pair's_order": {"agree": 217, "disagree": 4, "too_close_to_tell": 32}, "mean_difference": -0.03, "mean_absolute_difference_as_percent_of_the_mean_size": 10.7, "mean_absolute_difference_in_changes_between_members_as_percent_of_their_mean_size": 12.1}, "ωB97M-V against r²SCAN+rVV10": {"on_each_member's_sign": {"agree": 19, "disagree": 0, "too_close_to_tell": 3}, "on_each_pair's_order": {"agree": 208, "disagree": 0, "too_close_to_tell": 23}, "mean_difference": -0.0377, "mean_absolute_difference_as_percent_of_the_mean_size": 11.7, "mean_absolute_difference_in_changes_between_members_as_percent_of_their_mean_size": 9.1}, "RPBE against r²SCAN+rVV10": {"on_each_member's_sign": {"agree": 18, "disagree": 0, "too_close_to_tell": 5}, "on_each_pair's_order": {"agree": 211, "disagree": 0, "too_close_to_tell": 42}, "mean_difference": 0.0113, "mean_absolute_difference_as_percent_of_the_mean_size": 11.9, "mean_absolute_difference_in_changes_between_members_as_percent_of_their_mean_size": 15.6}, "CCSD(T) on a cluster against r²SCAN+rVV10": {"on_each_member's_sign": {"agree": 16, "disagree": 0, "too_close_to_tell": 3}, "on_each_pair's_order": {"agree": 159, "disagree": 0, "too_close_to_tell": 12}, "mean_difference": 0.0258, "mean_absolute_difference_as_percent_of_the_mean_size": 9.3, "mean_absolute_difference_in_changes_between_members_as_percent_of_their_mean_size": 10.8}}}]}